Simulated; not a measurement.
{"formula": "Ca2Ni4PtAs3", "space_group": "P-4m2", "property": "orbital make-up of the electronic states", "method": {"name": "r²SCAN, with Löwdin's projections of the states", "program": "our DFT code", "known_error": "In our tests on 61 crystals, our DFT code and VASP agreed within 0.05 eV on a centre and 1 point on a share nine times in ten, but another choice of orbitals often changes a share by 10 to 60% of itself, and typically moves a centre by 0.1 eV, or by 0.3 for an early metal's d and 0.7 for a metal's p."}, "notes": ["Our DFT code projects the states on free atoms' orbitals, made orthogonal by Löwdin's method, and our own script averages over energy, so counts and shares are approximate.", "A shell's centre is the mean energy of the middle 80% of its filled states, over all its element's atoms, and its marks are the means around their 10% and 90% points. Its count includes its share of the bonds, so a formally empty shell has one too.", "Energies are from the Fermi level, and states are counted down to −12 eV, or −17 for As 4s and As 4p. A shell may have gaps between its marks, so its centre is a mean and needn't be a level. Weight in a distant band can pull a mark far out, and the centre too.", "Densities of states are of both spins, and are converged to about 5%, except beside narrow peaks and in dips. Those at the Fermi level are averaged over about 0.1 eV, so beside a steep edge they take in its tail.", "The rest of the states lies in shells that aren't named, such as most elements' outer s, or in no orbital, as between the atoms. Most metals' empty p shells aren't projected on, so their neighbours' counts and shares take in part of that weight.", "The empty d shell of Ca is projected on for the shares, and not for the counts.", "The d shell of Ca is wide enough to take in part of the neighbours' states, so its weight at the Fermi level can be too high.", "These states are calculated without spin–orbit coupling, which would split Pt 5d."], "values": {"filled_shells": {"Ni 3d": {"electrons_per_atom": 8.9, "centre_eV": -1.95, "lower_mark_eV": -3.9, "upper_mark_eV": -0.6}, "Pt 5d": {"electrons_per_atom": 9.1, "centre_eV": -3.39, "lower_mark_eV": -5.2, "upper_mark_eV": -0.8}, "As 4s": {"electrons_per_atom": 1.7, "centre_eV": -11.96, "lower_mark_eV": -12.7, "upper_mark_eV": -7.5}, "As 4p": {"electrons_per_atom": 4.1, "centre_eV": -4.24, "lower_mark_eV": -6.0, "upper_mark_eV": -1.2}}, "states_at_the_fermi_level_per_eV_per_atom": 0.7, "mean_states_per_eV_per_atom_in_ranges_from_the_fermi_level": {"−1.5 to 0 eV": 1.06, "−0.3 to 0 eV": 0.9, "0 to 0.3 eV": 0.58, "0 to 1.5 eV": 0.41}, "shares_at_the_fermi_level_percent": {"Ni 3d": 52, "As 4p": 20, "Pt 5d": 10, "Ca 3d": 8, "As 4s": 2, "the rest": 7}, "states_at_the_fermi_level_per_eV_per_atom_of_its_element": {"Ca 3d": 0.28, "Ni 3d": 0.91, "Pt 5d": 0.73, "As 4s": 0.043, "As 4p": 0.47}}, "structure": {"cell": {"a": 4.064, "c": 9.776}, "sites": [["Ca", "2g", 0, 0.5, 0.2499], ["Ni", "1a", 0, 0, 0], ["Ni", "1b", 0.5, 0.5, 0], ["Ni", "2g", 0, 0.5, 0.6387], ["Pt", "1c", 0.5, 0.5, 0.5], ["As", "1d", 0, 0, 0.5], ["As", "2g", 0, 0.5, 0.8727]], "relaxed_in": "r²SCAN", "starting_structure": "a calculated one from the Alexandria database"}, "ground_state": {"method": "r²SCAN", "program": "our DFT code", "energy_above_hull_meV_per_atom": 83, "magnetic_order": "none"}, "notes_on_the_results": {"notes": ["Within 1.5 eV of the Fermi level the density of states, per eV and atom and averaged over about 0.1 eV, is highest (1.73) at the lower end of that range. Within 1.5 eV of the Fermi level it is lowest (0.28) at the upper end of that range."]}, "run_times": {"this_property": ["Our DFT code, r²SCAN single point with density of states, 2 runs (10 atoms, 324 k-points, 1,792-point k-mesh for the density of states): 33 to 55 s each on 16 vCPUs.", "Of these, the runs added for the analysis of the shells (methods run: r²SCAN) used 15 vCPU-minutes.", "Of these, the runs added for the analysis of the Fermi level (methods run: r²SCAN) used 8.8 vCPU-minutes.", "A calculation may also rest on runs that weren't added for it."]}}